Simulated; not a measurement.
{"formula": "Pt3AuB", "space_group": "R-3m", "property": "orbital make-up of the electronic states", "method": {"name": "r²SCAN, with Löwdin's projections of the states", "program": "our DFT code", "known_error": "In our tests on 61 crystals, our DFT code and VASP agreed within 0.05 eV on a centre and 1 point on a share nine times in ten, but another choice of orbitals often changes a share by 10 to 60% of itself, and typically moves a centre by 0.1 eV, or by 0.3 for an early metal's d and 0.7 for a metal's p."}, "notes": ["Our DFT code projects the states on free atoms' orbitals, made orthogonal by Löwdin's method, and our own script averages over energy, so counts and shares are approximate.", "A shell's centre is the mean energy of the middle 80% of its filled states, over all its element's atoms, and its marks are the means around their 10% and 90% points. Its count includes its share of the bonds, so a formally empty shell has one too.", "Energies are from the Fermi level, and states are counted down to −12 eV, or −17 for B 2p. A shell may have gaps between its marks, so its centre is a mean and needn't be a level. Weight in a distant band can pull a mark far out, and the centre too.", "Densities of states are of both spins, and are converged to about 5%, except beside narrow peaks and in dips. Those at the Fermi level are averaged over about 0.1 eV, so beside a steep edge they take in its tail.", "The rest of the states lies in shells that aren't named, such as most elements' outer s, or in no orbital, as between the atoms. Most metals' empty p shells aren't projected on, so their neighbours' counts and shares take in part of that weight.", "These states are calculated without spin–orbit coupling, which would split Au 5d and Pt 5d."], "values": {"filled_shells": {"Pt 5d": {"electrons_per_atom": 8.9, "centre_eV": -3.53, "lower_mark_eV": -6.4, "upper_mark_eV": -1.0}, "Au 5d": {"electrons_per_atom": 9.7, "centre_eV": -4.08, "lower_mark_eV": -5.9, "upper_mark_eV": -1.7}, "B 2p": {"electrons_per_atom": 2.4, "centre_eV": -5.59, "lower_mark_eV": -7.7, "upper_mark_eV": -2.1}}, "states_at_the_fermi_level_per_eV_per_atom": 0.32, "mean_states_per_eV_per_atom_in_ranges_from_the_fermi_level": {"−1.5 to 0 eV": 0.87, "−0.3 to 0 eV": 0.44, "0 to 0.3 eV": 0.31, "0 to 1.5 eV": 0.29}, "shares_at_the_fermi_level_percent": {"Pt 5d": 56, "Au 5d": 11, "B 2p": 9, "the rest": 25}, "states_at_the_fermi_level_per_eV_per_atom_of_its_element": {"Pt 5d": 0.3, "Au 5d": 0.17, "B 2p": 0.14}}, "structure": {"cell": {"a": 5.638, "c": 15.861}, "sites": [["Pt", "18h", 0.1654, 0.8346, 0.4228], ["Au", "6c", 0, 0, 0.09], ["B", "6c", 0, 0, 0.3332]], "relaxed_in": "r²SCAN", "starting_structure": "a calculated one from the Alexandria database"}, "ground_state": {"method": "r²SCAN", "program": "our DFT code", "energy_above_hull_meV_per_atom": 0, "magnetic_order": "none"}, "notes_on_the_results": {"notes": ["Within 1.5 eV of the Fermi level the density of states, per eV and atom and averaged over about 0.1 eV, is highest (1.45) at −1.25 eV. Within 1.5 eV of the Fermi level it is lowest (0.24) at +0.50 eV."]}, "run_times": {"this_property": ["Our DFT code, r²SCAN single point with density of states (10 atoms, 8×8×8 k-mesh, 14×14×14 k-mesh for the density of states): 30 s on 16 vCPUs (Intel Xeon)."]}}